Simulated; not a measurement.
{"formula": "SrPdPtSi2", "space_group": "I-4m2", "property": "core-level shift in X-ray photoemission", "of": {"line": "Pt 4f", "reference": "platinum, in space group 225"}, "method": {"name": "r²SCAN without spin–orbit coupling, with a core electron lifted to the Fermi level on one atom in a supercell of 40 atoms, and the valence electrons relaxed (ΔSCF). Our own script subtracts the reference crystal's result", "program": "VASP 6.6.1", "known_error": "In our tests on 43 lines of metals it missed the measured shifts by 0.3 eV on average, and Pd's and Pt's in intermetallics were about 0.6 too high."}, "notes": ["A positive shift is a higher binding energy than the reference's. The initial-state part is from the level's depth in the ground state, and the screening part is positive where the hole is screened less well than in the reference. Satellites, vibrations and surfaces are left out.", "The level's depth is from the crystal's own cell, and the screening part from two runs of the supercell with the same settings, with the hole and without. There the hole's atom is a species of its own, and the others may have softer PAW files.", "The reference was calculated at its measured structure."], "values": {"binding_energy_from_the_fermi_level_eV": 72.07, "binding_energy_shift_eV": 1.0, "initial_state_part_eV": 0.45, "screening_part_eV": 0.55, "counted_from": "the Fermi level", "reference_counted_from": "the Fermi level"}, "structure": {"cell": {"a": 4.296, "c": 10.033}, "sites": [["Sr", "2a", 0, 0, 0], ["Pd", "2c", 0, 0.5, 0.25], ["Pt", "2d", 0, 0.5, 0.75], ["Si", "4e", 0, 0, 0.3713]], "relaxed_in": "r²SCAN", "starting_structure": "a calculated one from the Alexandria database"}, "ground_state": {"method": "r²SCAN", "program": "our DFT code", "energy_above_hull_meV_per_atom": 29, "magnetic_order": "none"}, "run_times": {"this_property": ["VASP, r²SCAN ground state with its core levels, 2 runs: 17 s (1 atom, 24×24×24 k-mesh) and 40 s (5 atoms, 972 k-points) on 16 vCPUs.", "VASP, r²SCAN ΔSCF core-level binding energy from a ground state and a core-hole run, 2 runs: 4.8 min (27 atoms, 4×4×4 k-mesh) and 8.5 min (40 atoms, 32 k-points) on 16 vCPUs.", "Together these used 3.8 vCPU-hours.", "Its runs, timed or not, include those on its reference."]}}